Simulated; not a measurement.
{"formula": "Ba4Y3F17", "space_group": "P1", "property": "relaxed structure and formation energy", "method": {"name": "r²SCAN", "program": "dft", "known_error": "On oxides and halides in our tests, it missed measured formation enthalpies by 0.07 eV per atom and volumes by 1% on average. Its competing phases and elements may have used any of our builds. Put on one zero, their energies agreed within 0.13 meV per atom in nine of ten, but about one magnetic run in fifty ended in another state."}, "notes": ["A learned potential took the relaxation's first steps, and DFT finished it. No distortion of lower symmetry was looked for, except any that an order of spins or orbitals brings, so the crystal may be unstable against one.", "The hull is built from a list of measured and predicted phases of these elements, in the same method. Most of those were relaxed by a learned potential and then loosely by DFT, which in a few left the potential's cell as it was.", "In our tests the cohesive energies of 22 transition metals missed by 0.4 eV per atom on average, and a compound carries its elements' errors in proportion.", "A label such as Ba1 counts that element's sites, in the structure's order.", "The formation energy is relative to bcc Ba, hcp Y (ferromagnetic in r²SCAN, unlike the real metal; the moments lower that metal by about 40 meV per Y atom) and F₂ molecules.", "Our list of phases has no other structure of this formula, so none was compared.", "The relaxed crystal is itself among the listed phases, one from the Materials Project.", "The gap of a halide in r²SCAN is typically 25 to 35% too narrow, by our tests."], "structure": {"cell": {"a": 9.262, "b": 9.298, "c": 9.364, "alpha": 72.77, "beta": 72.89, "gamma": 73.03}, "sites": [["Ba", "1a", 0, 0, 0], ["Ba", "1a", 0.0436, 0.6224, 0.789], ["Ba", "1a", 0.1986, 0.946, 0.3699], ["Ba", "1a", 0.2551, 0.5731, 0.1712], ["Ba", "1a", 0.3695, 0.2018, 0.939], ["Ba", "1a", 0.4236, 0.8373, 0.7432], ["Ba", "1a", 0.5767, 0.1554, 0.326], ["Ba", "1a", 0.6225, 0.779, 0.1058], ["Y", "1a", 0.1273, 0.2757, 0.5906], ["Y", "1a", 0.4718, 0.4955, 0.5247], ["Y", "1a", 0.705, 0.4159, 0.8915], ["Y", "1a", 0.7896, 0.0673, 0.6622], ["Y", "1a", 0.8437, 0.7265, 0.4475], ["Y", "1a", 0.9232, 0.3529, 0.2218], ["F", "1a", 0.039, 0.0512, 0.6573], ["F", "1a", 0.0485, 0.8048, 0.2736], ["F", "1a", 0.0491, 0.5386, 0.5106], ["F", "1a", 0.0967, 0.1518, 0.1366], ["F", "1a", 0.1168, 0.2898, 0.3486], ["F", "1a", 0.1276, 0.4352, 0.0421], ["F", "1a", 0.1735, 0.7457, 0.9197], ["F", "1a", 0.2275, 0.1089, 0.7898], ["F", "1a", 0.2672, 0.3992, 0.6938], ["F", "1a", 0.2998, 0.7039, 0.603], ["F", "1a", 0.3184, 0.8872, 0.0508], ["F", "1a", 0.3258, 0.0735, 0.5096], ["F", "1a", 0.3481, 0.3783, 0.4202], ["F", "1a", 0.3964, 0.6702, 0.3207], ["F", "1a", 0.451, 0.0286, 0.1944], ["F", "1a", 0.4951, 0.3423, 0.0712], ["F", "1a", 0.5226, 0.4668, 0.7549], ["F", "1a", 0.5317, 0.6217, 0.9676], ["F", "1a", 0.574, 0.2377, 0.6006], ["F", "1a", 0.5813, 0.9778, 0.8302], ["F", "1a", 0.6162, 0.6732, 0.4708], ["F", "1a", 0.6628, 0.4302, 0.322], ["F", "1a", 0.6738, 0.9295, 0.5449], ["F", "1a", 0.723, 0.1769, 0.8693], ["F", "1a", 0.7639, 0.8993, 0.2404], ["F", "1a", 0.7685, 0.621, 0.7062], ["F", "1a", 0.8013, 0.2491, 0.1015], ["F", "1a", 0.8202, 0.5263, 0.0184], ["F", "1a", 0.862, 0.3116, 0.5866], ["F", "1a", 0.8573, 0.8729, 0.8736], ["F", "1a", 0.8661, 0.138, 0.3981], ["F", "1a", 0.9058, 0.5812, 0.2691], ["F", "1a", 0.9493, 0.8458, 0.5659], ["F", "1a", 0.9679, 0.3373, 0.8117]], "relaxed_in": "r²SCAN", "before_relaxation": {"source": "a calculated one from the Materials Project", "space_group": "P1", "cell": {"a": 9.289, "b": 9.309, "c": 9.375, "alpha": 72.85, "beta": 72.82, "gamma": 72.96}, "sites": [["Ba", "1a", 0, 0, 0], ["Ba", "1a", 0.0427, 0.6225, 0.7882], ["Ba", "1a", 0.1973, 0.9468, 0.3708], ["Ba", "1a", 0.2566, 0.5736, 0.1701], ["Ba", "1a", 0.3698, 0.202, 0.9387], ["Ba", "1a", 0.4256, 0.8352, 0.7415], ["Ba", "1a", 0.5771, 0.1569, 0.3252], ["Ba", "1a", 0.6232, 0.778, 0.1061], ["Y", "1a", 0.1274, 0.2765, 0.5923], ["Y", "1a", 0.4715, 0.4958, 0.5247], ["Y", "1a", 0.7073, 0.4137, 0.8866], ["Y", "1a", 0.7879, 0.068, 0.6642], ["Y", "1a", 0.8431, 0.727, 0.4474], ["Y", "1a", 0.9223, 0.3547, 0.219], ["F", "1a", 0.0367, 0.0548, 0.6559], ["F", "1a", 0.0473, 0.8046, 0.2743], ["F", "1a", 0.0477, 0.5389, 0.5115], ["F", "1a", 0.096, 0.1527, 0.1376], ["F", "1a", 0.1087, 0.2929, 0.3536], ["F", "1a", 0.1275, 0.4353, 0.0427], ["F", "1a", 0.1738, 0.7454, 0.9182], ["F", "1a", 0.2283, 0.1078, 0.789], ["F", "1a", 0.2673, 0.3989, 0.6929], ["F", "1a", 0.2992, 0.7035, 0.6022], ["F", "1a", 0.3176, 0.8855, 0.052], ["F", "1a", 0.3241, 0.0759, 0.5091], ["F", "1a", 0.3472, 0.3792, 0.4203], ["F", "1a", 0.3967, 0.6703, 0.3215], ["F", "1a", 0.4503, 0.029, 0.195], ["F", "1a", 0.4965, 0.3428, 0.0693], ["F", "1a", 0.5206, 0.4679, 0.7549], ["F", "1a", 0.5343, 0.6197, 0.9657], ["F", "1a", 0.5729, 0.2381, 0.602], ["F", "1a", 0.5818, 0.9762, 0.83], ["F", "1a", 0.6151, 0.6741, 0.4723], ["F", "1a", 0.6623, 0.4316, 0.3222], ["F", "1a", 0.6744, 0.9308, 0.5439], ["F", "1a", 0.7192, 0.1724, 0.876], ["F", "1a", 0.764, 0.8993, 0.241], ["F", "1a", 0.7688, 0.6216, 0.7053], ["F", "1a", 0.8016, 0.2499, 0.1007], ["F", "1a", 0.8202, 0.5258, 0.0172], ["F", "1a", 0.8519, 0.3158, 0.6047], ["F", "1a", 0.8576, 0.8738, 0.8725], ["F", "1a", 0.8643, 0.1441, 0.4011], ["F", "1a", 0.9029, 0.5823, 0.269], ["F", "1a", 0.9477, 0.8476, 0.5656], ["F", "1a", 0.9716, 0.3363, 0.8156]]}}, "values": {"formation_energy_eV_per_atom": -4.376, "energy_above_hull_meV_per_atom": 0, "cohesive_energy_eV_per_atom": 5.85, "band_gap_eV": 7.55, "gap_is_direct": true, "least_direct_gap_eV": 7.55, "density_g_per_cm3": 5.27, "volume_Å3_per_atom": 14.95, "magnetic_order": "none", "dimensions_of_bonding": 3, "is_polar": true, "nearest_neighbours_Å": {"Y–F": 2.24, "Ba–F": 2.6, "F–F": 2.83}, "neighbours": {"Ba1, Ba3, Ba4 and Ba5": "11 F at 2.61 to 3.17 Å", "Ba2 and Ba7": "10 F at 2.60 to 2.92 Å", "Ba6": "11 F at 2.62 to 3.27 Å [1 more F at 3.73 Å]", "Ba8": "11 F (8 at 2.61 to 2.85 and 3 at 3.24 to 3.26 Å)", "Y1 and Y4": "9 F at 2.26 to 2.52 Å", "Y2, Y5 and Y6": "8 F at 2.24 to 2.35 Å [YF₈ square antiprism]", "Y3": "9 F (8 at 2.25 to 2.39 and 1 at 3.10 Å)", "F1, F3, F5, F19, F24, F31 and F34": "2 Y at 2.25 to 2.31 Å (119 to 143° apart) and 2 Ba at 2.87 to 3.17 Å", "F2, F4, F6, F8, F10, F12, F14, F16, F18, F20, F25 and F30": "1 Y at 2.25 to 2.35 Å and 3 Ba at 2.62 to 2.79 Å", "F7 and F15": "4 Ba at 2.60 to 2.64 Å", "F9, F13, F23, F27, F28 and F33": "2 Y at 2.30 to 2.52 Å and 2 Ba at 2.62 to 2.73 Å", "F11": "8 F at 2.83 to 2.88 Å and 6 Ba at 2.85 to 3.02 Å", "F17, F21, F26 and F32": "2 Y at 2.24 to 2.30 Å (147 to 149° apart) and 2 Ba at 2.88 to 3.27 Å", "F22": "2 Y at 2.28 and 2.30 Å (148° apart) and 2 Ba at 2.88 and 3.26 Å", "F29": "3 Y (1 at 2.39, 1 at 2.40 and 1 at 3.10 Å, the nearest two 111° apart)"}, "shortest_distances_of_other_pairs_Å": {"Ba–Y": 3.88, "Y–Y": 3.94}, "lowest_mixture_of_other_formulas": [{"formula": "BaYF5", "space_group": "C2/c", "share_of_atoms": 0.875, "formation_energy_eV_per_atom": -4.385, "structure_is_from": "the Materials Project"}, {"formula": "BaF2", "space_group": "Fm-3m", "share_of_atoms": 0.125, "formation_energy_eV_per_atom": -4.183, "structure_is_from": "the Materials Project"}], "energy_above_that_mixture_meV_per_atom": -15}, "notes_on_the_results": {"notes": ["Through its 10 to 11 F, each Ba shares faces with 0 to 4 Ba and 3 Y, edges with 3 to 6 Ba and 2 to 3 Y, and corners with 3 to 4 Ba. Through their 9 F, Y1, Y3 and Y4 each share faces with 4 Ba, edges with 3 Ba and 3 Y, and corners with 2 Y. Through their 8 F, Y2, Y5 and Y6 each share faces with 4 Ba, edges with 3 Ba and 1 Y, and corners with 4 Y.", "No moments survive from a start with parallel spins.", "The band gap is direct, at Γ."]}, "run_times": {"relaxation_and_ground_state": ["The learned potential PET-MAD, first guess at the structure, which DFT may not use (48 atoms): 15 s on 4 vCPUs (AMD EPYC).", "r²SCAN single point (48 atoms, 12 k-points, spin-polarised): 53 s on 4 vCPUs (Intel Xeon 6975P-C).", "r²SCAN single point (48 atoms, 4×4×4 k-mesh): 54 s on 16 vCPUs (AMD EPYC).", "r²SCAN relaxation (48 atoms, 12 k-points, 4 steps): 69 s on 4 vCPUs (Intel Xeon 6975P-C).", "r²SCAN single point with band energies (48 atoms, 12 k-points, bands at 68 k-points): 58 s on 16 vCPUs (AMD EPYC).", "r²SCAN single point with band energies (48 atoms, 12 k-points, bands at 15 k-points): 4 s on one H100 GPU.", "Together these used 39 vCPU-minutes and 4 s of an H100."]}}